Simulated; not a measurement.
{"formula": "Rb3NaNp2Te6", "space_group": "C2/m", "property": "band gap", "method": {"name": "HSE06, without phonons or spin–orbit coupling", "program": "dft", "known_error": "We have no test on such magnets, and in our tests on four magnetic dioxides of actinides HSE06 missed the measured gap by 0.3 eV on average."}, "notes": ["Whether the gap is direct is judged in the zone of the magnetic cell, which is twice as large as the crystal's primitive cell and folds its bands.", "Spin–orbit coupling, which is left out, splits a partly filled f shell, and may change this gap markedly.", "The remaining notes are on the crystal's structure and ground state.", "A partly filled 5f shell has several states in r²SCAN, and a calculation can end in one that is up to 0.1 eV per atom above the lowest, with another gap and another ranking of the magnetic orders.", "The ground state's moments on neptunium are the spins alone, without the orbital moments that spin–orbit coupling brings. The real moments on neptunium, and their order, may be quite different, or they may vanish.", "r²SCAN+rVV10 can choose the wrong magnetic order, or give one to a crystal that really has none."], "caution": "The crystal's structure or ground state is in some doubt; see the notes after the results.", "structure": {"cell": {"a": 7.925, "b": 13.712, "c": 8.767, "beta": 107.39}, "sites": [["Rb", "2a", 0, 0, 0], ["Rb", "4g", 0, 0.3427, 0], ["Na", "2d", 0, 0.5, 0.5], ["Np", "4h", 0, 0.1677, 0.5], ["Te", "4i", 0.2142, 0, 0.698], ["Te", "8j", 0.2449, 0.3231, 0.7037]], "relaxed_in": "r²SCAN+rVV10", "starting_structure": "a calculated one from the Alexandria database"}, "values": {"band_gap_eV": 1.67, "gap_type": "indirect, but nearly direct", "least_direct_gap_eV": 1.7, "band_gap_with_spin_orbit_eV": null}, "ground_state": {"method": "r²SCAN+rVV10", "program": "dft", "energy_above_hull_meV_per_atom": 27, "band_gap_eV": 0.95, "band_gap_with_spin_orbit_eV": 0.76, "magnetic_order": "antiferromagnetic"}, "notes_on_the_results": {"notes": ["HSE06 with spin–orbit coupling isn't set up here for magnets. The change that the coupling makes in r²SCAN+rVV10 would leave a gap of 1.49 eV, but what it does to this partly filled shell there needn't hold in HSE06.", "The remaining notes are on the crystal's structure and ground state.", "The ground state's band edges weren't searched for again with spin–orbit coupling, so its gap with that may be too wide."]}, "run_times": {"this_property": ["HSE06 single point with band energies, 2 runs (24 atoms, 8 k-points, bands at 7 k-points, spin-polarised): 19 to 33 min each on 32 vCPUs.", "PBEsol+U single point, 2 runs (24 atoms, 4 k-points, spin-polarised): 76 s to 11 min each on 4 vCPUs (AMD EPYC).", "PBEsol+U search for the lowest filling of the orbitals (24 atoms, 4 k-points, spin-polarised, light settings): 11 min on 4 vCPUs (AMD EPYC).", "Together these used 29 vCPU-hours."]}}